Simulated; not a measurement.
{"formula": "LiPr2OsO6", "space_group": "P2_1/c", "property": "relaxed structure and formation energy", "method": {"name": "r²SCAN", "program": "our DFT code", "known_error": "On compounds of trivalent lanthanides with 4f in the core in our tests, it missed measured volumes by 1.5% and five formation enthalpies by 0.1 eV per atom on average. Its competing phases and elements may have used any of our builds. Put on one zero, their energies agreed within 0.13 meV per atom in nine of ten, but about one magnetic run in fifty ended in another state."}, "notes": ["A learned potential took the relaxation's first steps, and DFT finished it. No distortion of lower symmetry was looked for, except any that an order of spins or orbitals brings, so the crystal may be unstable against one.", "The values with spin–orbit coupling rest on a further run, with no atom moved and the spins started along c. All the others leave it out.", "The hull is built from a list of measured and predicted phases of these elements, in the same method. Most of those were relaxed by a learned potential and then loosely by DFT, which in a few left the potential's cell as it was.", "A label such as O1 counts that element's sites, in the structure's order.", "The formation energy is relative to bcc Li, double hcp Pr, hcp Os and O₂ molecules.", "Our list of phases has no other structure of this formula, so none was compared.", "Pr is calculated as trivalent, with its 4f electrons held in the core, so their moment and levels are left out. Its PAW file is pslibrary's, regenerated with an added f projector that was set by agreement with VASP.", "Holding 4f in the core leaves false steps in formation energy from one lanthanide to the next. In our tests against measurement, and relative to La₂O₃, the sesquioxides in plain r²SCAN are bound too weakly by 0.4 eV for each Pr, 0.25 for Nd and 0.1 for Sm, and too strongly by up to 0.1 for Tb to Er and 0.2 for Tm. Gd's and Lu's, with 4f in the valence, are 0.15 and 0.2 too weak on that scale. The steps are smaller in alloys. The energy above the hull mostly cancels these steps. A frozen 4f shell overstates the lanthanides' contraction. In our r²SCAN tests against measured cells, insulators' volumes were typically 2% too large with Pr or Nd and 1 to 2% too small with Dy to Tm, against 0.5% too large with Y, La or Lu. Pr's filled 4f level can really lie above the anions' bands, and narrow the gap greatly. Pr₂O₃'s measured optical gap is 3.9 eV (quoted by Boust et al., arXiv:2110.00400), while in our test HSE06 gave 5.3 with Pr's 4f shell frozen.", "Its gap is called direct or indirect in the zone of the magnetic cell, which is twice as large as the crystal's primitive cell and folds its bands.", "With spin–orbit coupling a gap in r²SCAN is usually too narrow, so it needn't be nearer the real one than the gap without.", "Its values with spin–orbit coupling are our DFT code's without it, plus the changes that VASP finds in r²SCAN, since our DFT code can't add it with our PAW files that hold 4f electrons in the core.", "The magnetic orders were compared without spin–orbit coupling, which is strong on Os, and can change which is lowest.", "r²SCAN can choose the wrong magnetic order, or give one to a crystal that really has none."], "caution": "Some of these results are doubtful; see the notes after them.", "values": {"formation_energy_eV_per_atom": -2.645, "energy_above_hull_meV_per_atom": 0, "band_gap_eV": 1.2, "gap_is_direct": true, "least_direct_gap_eV": 1.2, "density_g_per_cm3": 7.76, "volume_Å3_per_atom": 12.3, "magnetic_order_without_4f_moments": "antiferromagnetic", "kind_of_order_is_decided_in_this_method": true, "net_moment_without_4f_moments_μB_per_formula_unit": 0.0, "formation_energy_with_spin_orbit_eV_per_atom": -2.637, "band_gap_with_spin_orbit_eV": 1.08, "dimensions_of_bonding": 3, "is_polar": false, "nearest_neighbours_Å": {"Os–O": 1.96, "Li–O": 2.07, "Pr–O": 2.39}, "neighbours": {"Li": "6 O (2 at 2.07 and 4 at 2.14 Å) [LiO₆ octahedron]", "Pr": "8 O at 2.39 to 2.74 Å [1 more O at 3.19 Å]", "Os": "6 O (2 at 1.96 and 4 at 1.97 Å) [OsO₆ octahedron]", "O1": "1 Os at 1.97 Å, 1 Li at 2.14 Å and 3 Pr (1 at 2.42, 1 at 2.62 and 1 at 2.70 Å)", "O2": "1 Os at 1.97 Å, 1 Li at 2.14 Å and 3 Pr (1 at 2.44, 1 at 2.61 and 1 at 2.74 Å)", "O3": "1 Os at 1.96 Å, 1 Li at 2.07 Å and 2 Pr at 2.39 and 2.44 Å"}, "shortest_distances_of_other_pairs_Å": {"Li–Pr": 3.18, "Pr–Os": 3.19, "Pr–Pr": 3.87, "Li–Os": 3.9}, "lowest_mixture_of_other_formulas": [{"formula": "Pr3OsO7", "space_group": "Cmcm", "share_of_atoms": 0.733, "formation_energy_eV_per_atom": -2.886, "structure_is_from": "the Materials Project"}, {"formula": "Li3OsO4", "space_group": "P-1", "share_of_atoms": 0.267, "formation_energy_eV_per_atom": -1.806, "structure_is_from": "our own calculations"}], "energy_above_that_mixture_meV_per_atom": -47}, "structure": {"cell": {"a": 5.486, "b": 5.748, "c": 9.505, "beta": 124.84}, "sites": [["Li", "2a", 0, 0, 0], ["Pr", "4e", 0.2348, 0.0622, 0.7489], ["Os", "2d", 0.5, 0, 0.5], ["O", "4e", 0.1661, 0.1917, 0.4556], ["O", "4e", 0.2636, 0.7154, 0.4517], ["O", "4e", 0.3448, 0.0248, 0.2566]], "relaxed_in": "r²SCAN", "before_relaxation": {"source": "a calculated one from the Materials Project", "space_group": "P2_1/c", "cell": {"a": 5.514, "b": 5.855, "c": 9.556, "beta": 124.75}, "sites": [["Li", "2a", 0, 0, 0], ["Pr", "4e", 0.2324, 0.0684, 0.7487], ["Os", "2d", 0.5, 0, 0.5], ["O", "4e", 0.1591, 0.1868, 0.4527], ["O", "4e", 0.2652, 0.7135, 0.4473], ["O", "4e", 0.3535, 0.0307, 0.2567]]}}, "notes_on_the_results": {"notes": ["Through its 6 O, Li shares faces with 2 Pr, edges with 4 Pr, and corners with 2 Pr and 6 Os. Through its 8 O, Pr shares faces with 1 Li and 1 Os, edges with 2 Li, 4 Pr and 2 Os, and corners with 1 Li, 6 Pr and 1 Os. Through its 6 O, Os shares faces with 2 Pr, edges with 4 Pr, and corners with 6 Li and 2 Pr.", "The relaxed crystal is itself among the listed phases, one from the Materials Project, and the Materials Project or the COD lists a sample in its space group.", "In VASP's r²SCAN, the gap with spin–orbit coupling is 1.13 eV, against 1.25 eV without it. Its band edges weren't searched for again with spin–orbit coupling, so its gap with that may be too wide.", "Without a U, the gap in r²SCAN of a compound with moments on an open d shell can be several times too narrow."]}, "run_times": {"relaxation_and_ground_state": ["The learned potential PET-OMat, first guess at the structure, which DFT may not use (20 atoms): 9 s on 4 vCPUs (AMD EPYC).", "Our DFT code, r²SCAN single point, 6 runs (20 atoms): from 18 s (36 k-points, light settings) to 35 s (48 k-points, spin-polarised, light settings) on 4 vCPUs (AMD EPYC), summing to 2.8 min.", "Our DFT code, r²SCAN single point, 10 runs (spin-polarised): from 9 s (20 atoms, 36 k-points, light settings) to 58 s (40 atoms, 96 k-points) on 16 vCPUs (AMD EPYC), summing to 3.4 min.", "Our DFT code, r²SCAN relaxation, 2 runs (spin-polarised): 13 s (20 atoms, 36 k-points, 6 steps) and 1.7 min (40 atoms, 96 k-points, 5 steps) on 16 vCPUs (AMD EPYC).", "Our DFT code, r²SCAN single point with band energies, 2 runs (40 atoms, 96 k-points, spin-polarised): 62 s (bands at 27 k-points) and 99 s (bands at 92 k-points) on 16 vCPUs (AMD EPYC)."]}}